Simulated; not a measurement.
{"formula": "La5AlSi2", "space_group": "I4/mcm", "property": "relaxed structure and formation energy", "method": {"name": "r²SCAN", "program": "dft", "known_error": "On alloys and other crystals with few anions or none in our tests, it missed measured formation enthalpies by 0.05 eV per atom and volumes by 1.5% on average. Its competing phases and elements may have used one too. Put on one zero, their energies agreed within 0.13 meV per atom in nine of ten, but about one magnetic run in fifty ended in another state."}, "notes": ["A learned potential took the relaxation's first steps, and DFT finished it. No distortion of lower symmetry was looked for, except any that an order of spins or orbitals brings, so the crystal may be unstable against one.", "The hull is built from a list of measured and predicted phases of these elements, in the same method. Most of those were relaxed by a learned potential and then loosely by DFT, which in a few left the potential's cell as it was.", "The states at the Fermi level are averaged over about 0.1 eV.", "A label such as La1 counts that element's sites, in the structure's order.", "The formation energy is relative to double hcp La, fcc Al and diamond Si.", "Our list of phases has no other structure of this formula, so none was compared."], "caution": "Some of these results are doubtful; see the notes after them.", "structure": {"cell": {"a": 8.096, "c": 14.396}, "sites": [["La", "4c", 0, 0, 0], ["La", "16l", 0.1799, 0.6799, 0.1435], ["Al", "4a", 0, 0, 0.25], ["Si", "8h", 0.3893, 0.8893, 0]], "relaxed_in": "r²SCAN", "before_relaxation": {"source": "a calculated one from the Alexandria database", "space_group": "I4/mcm", "cell": {"a": 8.05, "c": 14.359}, "sites": [["La", "4c", 0, 0, 0], ["La", "16l", 0.1798, 0.6798, 0.1433], ["Al", "4a", 0, 0, 0.25], ["Si", "8h", 0.3882, 0.8882, 0]]}}, "values": {"formation_energy_eV_per_atom": -0.564, "energy_above_hull_meV_per_atom": 8, "cohesive_energy_eV_per_atom": 4.64, "band_gap_eV": 0.0, "states_at_fermi_level_per_eV_per_atom": 0.7, "unenhanced_sommerfeld_coefficient_mJ_per_K2_per_mol_of_atoms": 1.65, "density_g_per_cm3": 5.48, "volume_Å3_per_atom": 29.48, "magnetic_order": "ferromagnetic", "kind_of_order_is_decided_in_this_method": true, "net_moment_μB_per_formula_unit": 0.12, "dimensions_of_bonding": 3, "is_polar": false, "nearest_neighbours_Å": {"Si–Si": 2.53, "La–Si": 3.17, "La–Al": 3.34}, "neighbours": {"La1": "4 Si at 3.28 Å, 2 Al at 3.60 Å and 8 La at 3.62 Å", "La2": "3 Si (1 at 3.17 and 2 at 3.18 Å), 2 Al at 3.34 Å and 3 La (1 at 3.46 and 2 at 3.62 Å)", "Al": "10 La (8 at 3.34 and 2 at 3.60 Å)", "Si": "1 Si at 2.53 Å and 8 La (2 at 3.17, 4 at 3.18 and 2 at 3.28 Å)"}, "lowest_mixture_of_other_formulas": [{"formula": "La5Si3", "space_group": "I4/mcm", "share_of_atoms": 0.667, "formation_energy_eV_per_atom": -0.676, "structure_is_from": "the Materials Project"}, {"formula": "La3Al", "space_group": "P6_3/mmc", "share_of_atoms": 0.167, "formation_energy_eV_per_atom": -0.259, "structure_is_from": "the Materials Project"}, {"formula": "LaAl", "space_group": "Cmcm", "share_of_atoms": 0.167, "formation_energy_eV_per_atom": -0.466, "structure_is_from": "the Materials Project"}], "energy_above_that_mixture_meV_per_atom": 8}, "notes_on_the_results": {"notes": ["The relaxed crystal is itself among the listed phases, one from Alexandria.", "DFT often gives a metal weak moments that the real one lacks, so this one's may not be real."]}, "run_times": {"relaxation_and_ground_state": ["The learned potential PET-MAD, first guess at the structure, which DFT may not use (16 atoms): 13 s on 4 vCPUs (AMD EPYC).", "r²SCAN single point, 3 runs (16 atoms): from 18 s (5×5×5 k-mesh, light settings) to 36 s (3×3×3 k-mesh, spin-polarised) on 4 vCPUs (AMD EPYC), summing to 86 s.", "r²SCAN single point, 9 runs (spin-polarised): from 23 s (16 atoms, 5×5×5 k-mesh, light settings) to 2.2 min (32 atoms, 64 k-points, light settings) on 16 vCPUs (AMD EPYC), summing to 7.1 min.", "r²SCAN relaxation, 2 runs (16 atoms, 5×5×5 k-mesh): 13 s (4 steps) and 44 s (spin-polarised, 5 steps) on 16 vCPUs (AMD EPYC).", "r²SCAN single point with band energies (16 atoms, 200 k-points, bands at 61 k-points, spin-polarised): 54 s on 16 vCPUs (AMD EPYC).", "Together these used 2.5 vCPU-hours."]}}